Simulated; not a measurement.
{"formula": "Cu3Sn", "space_group": "Cmcm", "property": "Mössbauer parameters", "of": {"nucleus": "119Sn"}, "method": {"name": "r²SCAN", "program": "dft", "known_error": "In our tests its isomer shifts missed 27 measured ones by 0.12 mm/s on average, and its splittings were typically a quarter off, and too large for tin(II)."}, "notes": ["The parameters are for atoms at rest. Velocities are for the γ ray of 23.87 keV. The splitting has the sign of eQVzz, for the excited level's tabulated quadrupole moment Q of −132 mb (Stone, IAEA, INDC(NDS)-0833, 2021). A site's number counts its element's sites in the structure's order.", "The isomer shift is against CaSnO₃ or SnO₂, from the density at the nucleus by a straight line that is fitted to the measured shifts of 27 sites. How well it ranks similar crystals hasn't been tested.", "Spin–orbit coupling is left out, which can move the gradients at and beside Sn. In our tests it moved some heavy elements' by next to nothing, and Bi's in Bi₂Se₃ by over half.", "The remaining notes are on the crystal's structure and ground state.", "r²SCAN puts grey tin, the reference for Sn, about 0.1 eV per atom too far below white tin, the metal (against the real difference in Mehl et al., arXiv:2010.07168). So a metal's formation energy can be about 0.1 eV too high for each Sn atom, as our fit to measured intermetallics also finds, with a wide scatter. That changes its energy above the hull only where elemental Sn is a competing phase."], "structure": {"cell": {"a": 5.465, "b": 38.391, "c": 4.28}, "sites": [["Cu", "4c", 0, 0.0376, 0.25], ["Cu", "4c", 0, 0.1617, 0.25], ["Cu", "4c", 0, 0.2872, 0.25], ["Cu", "4c", 0, 0.4131, 0.25], ["Cu", "8g", 0.2373, 0.9805, 0.25], ["Cu", "8g", 0.2441, 0.6055, 0.25], ["Cu", "8g", 0.2463, 0.7307, 0.25], ["Cu", "8g", 0.2484, 0.8557, 0.25], ["Sn", "4c", 0, 0.5426, 0.25], ["Sn", "4c", 0, 0.6681, 0.25], ["Sn", "4c", 0, 0.793, 0.25], ["Sn", "4c", 0, 0.9171, 0.25]], "relaxed_in": "r²SCAN", "starting_structure": "a measured one from the Crystallography Open Database"}, "values": {"sites": {"Sn1": {"isomer_shift_mm_per_s": 1.62, "quadrupole_splitting_mm_per_s": 0.11, "Vzz_1e21_V_per_m2": -1.32, "asymmetry": 0.18, "Vzz_axis": "along c"}, "Sn2": {"isomer_shift_mm_per_s": 1.6, "quadrupole_splitting_mm_per_s": 0.09, "Vzz_1e21_V_per_m2": -1.04, "asymmetry": 0.69, "Vzz_axis": "along c"}, "Sn3": {"isomer_shift_mm_per_s": 1.61, "quadrupole_splitting_mm_per_s": 0.06, "Vzz_1e21_V_per_m2": -0.67, "asymmetry": 0.28, "Vzz_axis": "along c"}, "Sn4": {"isomer_shift_mm_per_s": 1.59, "quadrupole_splitting_mm_per_s": -0.06, "Vzz_1e21_V_per_m2": 0.75, "asymmetry": 0.24, "Vzz_axis": "along b"}}, "mean_isomer_shift_mm_per_s": 1.6}, "ground_state": {"method": "r²SCAN", "program": "dft", "energy_above_hull_meV_per_atom": 30, "magnetic_order": "none"}, "notes_on_the_results": {"notes": ["At Sn1, a coarser mesh of k-points changes the quadrupole splitting by 0.02 mm/s.", "At Sn2, a coarser mesh of k-points changes the quadrupole splitting by 0.02 mm/s.", "At Sn3, a coarser mesh of k-points changes the quadrupole splitting by 0.01 mm/s.", "At Sn4, a coarser mesh of k-points changes the quadrupole splitting by 0.01 mm/s.", "By Löwdin's projections, Sn1's valence shell holds 1.56 s and 3.41 p electrons, of which the p orbital along the axis of Vzz holds 1.16 electrons, and the two across it 1.12 each on average; Sn2's valence shell holds 1.53 s and 3.43 p electrons, of which the p orbital along the axis of Vzz holds 1.16 electrons, and the two across it 1.14 each on average; Sn4's valence shell holds 1.53 s and 3.42 p electrons, of which the p orbital along the axis of Vzz holds 1.14 electrons, and the two across it 1.14 each on average. These counts move charge from anions to cations, so they compare only between sites with like neighbours, and to about 0.03 electron. In our tests an imbalance of under 0.2 electron followed the gradient poorly. In a few test crystals an s electron was worth about +3.6 mm/s of shift, and a p electron −0.4."]}, "run_times": {"this_property": ["r²SCAN single point with electric field gradients, 2 runs (32 atoms): 40 s (128 k-points) and 43 s (216 k-points) on 16 vCPUs (AMD EPYC).", "r²SCAN single point (32 atoms, 196 k-points): 68 s on 16 vCPUs (AMD EPYC).", "Together these used 40 vCPU-minutes."]}}